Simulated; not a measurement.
{"formula": "ZrTiSe", "space_group": "P4/nmm", "property": "electric field gradients and quadrupole couplings", "method": {"name": "r²SCAN", "program": "dft", "known_error": "In our tests on 74 crystals, 83 quadrupole couplings of various elements lay typically 10% from the measured ones, and within 25% four times in five, though small ones can be far off."}, "notes": ["The gradients are for atoms at rest. Vzz is the tensor's principal value of largest size. A coupling is the size of eQVzz/h, for the isotope's tabulated quadrupole moment Q (Stone, IAEA, INDC(NDS)-0833, 2021)."], "caution": "Some of these results are doubtful; see the notes after them.", "values": {"sites": {"Zr": {"Vzz_1e21_V_per_m2": 1.43, "asymmetry": 0.0, "isotope": "91Zr", "quadrupole_coupling_size_MHz": 6.08, "highest_NQR_line_MHz": 1.82}, "Ti": {"Vzz_1e21_V_per_m2": 1.2, "asymmetry": 0.0, "Vzz_axis": "along c (along its bonds to Se and Zr)", "isotope": "49Ti", "quadrupole_coupling_size_MHz": 7.17, "highest_NQR_line_MHz": 1.54}, "Se": {"Vzz_1e21_V_per_m2": 2.54, "asymmetry": 0.0}}}, "structure": {"origin_choice": 2, "cell": {"a": 3.658, "c": 8.93}, "sites": [["Zr", "2c", 0.25, 0.25, 0.233], ["Ti", "2c", 0.25, 0.25, 0.5581], ["Se", "2c", 0.25, 0.25, 0.8656]], "relaxed_in": "r²SCAN", "starting_structure": "a calculated one from the Alexandria database"}, "ground_state": {"method": "r²SCAN", "program": "dft", "energy_above_hull_meV_per_atom": 67, "magnetic_order": "none"}, "notes_on_the_results": {"notes": ["At Zr and Se, a coarser mesh of k-points may change the gradient by up to a quarter, or by 0.04 × 10²¹ V/m² where it is small."]}, "run_times": {"this_property": ["r²SCAN single point with electric field gradients (6 atoms, 3,388 k-points): 14 s on 16 vCPUs (Intel Xeon).", "r²SCAN single point with electric field gradients (6 atoms, 1,440 k-points): 25 s on 4 vCPUs (Intel Xeon).", "Together these used 5.4 vCPU-minutes."]}}